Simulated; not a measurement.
{"series": "O K edges: perfect cells of amorphous In–Ga–Zn oxide (In:Ga:Zn = 1:3:2)", "what_changes": "the cell, or the atom", "about": "These values are gathered from the members' own records, and the series may have further members that aren't given here. A pair of members is compared in the methods that have both. The methods disagree on it if two put it in opposite orders, each by more than any stated margin, and it's otherwise too close to tell if one is within that margin. Signs are counted likewise. A percentage is null where the mean size is within the margin. Agreement between methods doesn't show that they're right.", "quantities": [{"quantity": "the edge of an O drawn at random, in eV", "methods_and_checks": ["Plane-wave PAW DFT in VASP 6.6.1, with the potentials In_d, Ga_d_GW, Zn, O and H, at 450 eV, in a periodic amorphous cell of about 72 metal atoms, made self-consistent at the one k-point (¼, ¼, ¼). Each run begins with a rough one in PBEsol, which in a charged cell gives a BRMIX warning, as it starts from neutral atoms. Every run is a single point at a structure that r²SCAN relaxed in our DFT code, in a cell that a learned potential had quenched. The O K edge is the absorption of X-rays by one O's 1s electron, in the dipole approximation, as the mean of three polarisations. The cell is made self-consistent, without spin, with a whole 1s electron or half of one taken from that O and from the cell, in the meta-GGA r²SCAN or LAK. With that density held, the empty levels are found at four special k-points. A line's energy is its level, plus the cost in total energy of the whole hole in the same functional, plus one constant for each method, which puts crystalline ZnO's highest peak at 537.6 eV, the median of seven published spectra, which span 1.1 eV. Lines are Gaussians, 1 eV wide at half height, and there are no vibrations or excitations of a second electron. Everything is for 528 to 548 eV. The edge is where the cross-section first reaches 0.25 Mb, the mean energy is weighted by it, and a peak is a maximum that stands out by 3% of the highest. An initial-state shift is the depth of r²SCAN's 1s level with no hole, less the mean in the perfect cell. The O were drawn at random. In, Ga and Zn count as bonded to O within 2.65, 2.35 and 2.5 Å, and to H within 2.45, 2.2 and 2.25, and H to O within 1.3. At three sites in r²SCAN with a whole hole, a 3×3×3 mesh in place of the four k-points changed the cross-section by 1% on average, and moved the edge and peaks by at most 0.1 eV, though a faint peak can come or go. No larger cell was tried, and no second code has repeated a spectrum. Six measured peaks of crystalline β-Ga₂O₃, In₂O₃ and Mg(OH)₂ were compared with our nearest ones. On the scale that we had fixed beforehand, from the highest peaks of ZnO and MgO, r²SCAN's with a whole hole were 1.0 eV off on average, or 30% of the peaks' spacing, which misses our bar of 15%. That matched different peaks of MgO, so after seeing the spectra we set the scale here on ZnO alone. On it the miss is 0.5 eV (15%) with a whole hole in either functional, which is no fresh test. Half a hole does as well on the oxides, but gives no separate first peak in the hydroxide. The heights weren't checked, and we found no measured spectrum of a film like these or of a defect."], "members": [{"member": "cell 1, O 102 (Ga3)", "r²SCAN, whole hole": 532.77, "r²SCAN, half a hole": 533.04, "LAK, whole hole": 532.75}, {"member": "cell 1, O 118 (Ga2Zn)", "r²SCAN, whole hole": 532.28, "r²SCAN, half a hole": 532.54, "LAK, whole hole": 532.22}, {"member": "cell 1, O 122 (GaZn3)", "r²SCAN, whole hole": 532.95, "r²SCAN, half a hole": 532.97, "LAK, whole hole": 532.85}, {"member": "cell 1, O 163 (Ga2Zn)", "r²SCAN, whole hole": 532.73, "r²SCAN, half a hole": 532.96, "LAK, whole hole": 532.68}, {"member": "cell 1, O 166 (In2Ga)", "r²SCAN, whole hole": 531.23, "r²SCAN, half a hole": 531.18, "LAK, whole hole": 531.23}, {"member": "cell 1, O 82 (Ga2Zn)", "r²SCAN, whole hole": 532.75, "r²SCAN, half a hole": 532.79, "LAK, whole hole": 532.69}, {"member": "cell 1, O 96 (In3Ga)", "r²SCAN, whole hole": 531.93, "r²SCAN, half a hole": 531.75, "LAK, whole hole": 531.89}, {"member": "cell 1, O 97 (InGaZn)", "r²SCAN, whole hole": 531.59, "r²SCAN, half a hole": 531.39, "LAK, whole hole": 531.56}, {"member": "cell 2, O 108 (Ga2Zn)", "r²SCAN, whole hole": 532.2, "r²SCAN, half a hole": 532.39, "LAK, whole hole": 532.14}, {"member": "cell 2, O 119 (Ga3)", "r²SCAN, whole hole": 532.92, "r²SCAN, half a hole": 533.06, "LAK, whole hole": 532.88}, {"member": "cell 2, O 121 (InGaZn)", "r²SCAN, whole hole": 532.15, "r²SCAN, half a hole": 532.11, "LAK, whole hole": 532.13}, {"member": "cell 2, O 129 (In2GaZn)", "r²SCAN, whole hole": 532.25, "r²SCAN, half a hole": 532.19, "LAK, whole hole": 532.18}, {"member": "cell 2, O 153 (In2Zn2)", "r²SCAN, whole hole": 531.94, "r²SCAN, half a hole": 531.86, "LAK, whole hole": 531.89}, {"member": "cell 2, O 164 (In2GaZn)", "r²SCAN, whole hole": 532.66, "r²SCAN, half a hole": 532.54, "LAK, whole hole": 532.64}, {"member": "cell 2, O 76 (Ga2Zn)", "r²SCAN, whole hole": 532.85, "r²SCAN, half a hole": 532.97, "LAK, whole hole": 532.8}, {"member": "cell 2, O 77 (Ga3)", "r²SCAN, whole hole": 532.67, "r²SCAN, half a hole": 532.66, "LAK, whole hole": 532.66}, {"member": "cell 3, O 109 (Ga2Zn)", "r²SCAN, whole hole": 532.21, "r²SCAN, half a hole": 532.31, "LAK, whole hole": 532.05}, {"member": "cell 3, O 110 (In2Ga)", "r²SCAN, whole hole": 531.84, "r²SCAN, half a hole": 531.68, "LAK, whole hole": 531.76}, {"member": "cell 3, O 112 (InGaZn2)", "r²SCAN, whole hole": 532.38, "r²SCAN, half a hole": 532.35, "LAK, whole hole": 532.27}, {"member": "cell 3, O 126 (InZn3)", "r²SCAN, whole hole": 531.94, "r²SCAN, half a hole": 531.82, "LAK, whole hole": 531.87}, {"member": "cell 3, O 136 (Ga2Zn2)", "r²SCAN, whole hole": 532.39, "r²SCAN, half a hole": 532.36, "LAK, whole hole": 532.26}, {"member": "cell 3, O 138 (Ga2)", "r²SCAN, whole hole": 531.82, "r²SCAN, half a hole": 531.83, "LAK, whole hole": 531.79}, {"member": "cell 3, O 161 (InGa2)", "r²SCAN, whole hole": 531.72, "r²SCAN, half a hole": 531.69, "LAK, whole hole": 531.62}, {"member": "cell 3, O 81 (InGa2)", "r²SCAN, whole hole": 532.49, "r²SCAN, half a hole": 532.41, "LAK, whole hole": 532.46}, {"member": "cell 4, O 103 (Ga2Zn)", "r²SCAN, whole hole": 532.91, "r²SCAN, half a hole": 533.03, "LAK, whole hole": 532.78}, {"member": "cell 4, O 108 (Ga3)", "r²SCAN, whole hole": 532.81, "r²SCAN, half a hole": 532.78, "LAK, whole hole": 532.77}, {"member": "cell 4, O 109 (GaZn2)", "r²SCAN, whole hole": 532.13, "r²SCAN, half a hole": 532.17, "LAK, whole hole": 532.09}, {"member": "cell 4, O 120 (In2Ga)", "r²SCAN, whole hole": 531.27, "r²SCAN, half a hole": 531.25, "LAK, whole hole": 531.28}, {"member": "cell 4, O 133 (Ga3)", "r²SCAN, whole hole": 533.34, "r²SCAN, half a hole": 533.35, "LAK, whole hole": 533.26}, {"member": "cell 4, O 134 (InGaZn)", "r²SCAN, whole hole": 532.15, "r²SCAN, half a hole": 532.06, "LAK, whole hole": 532.17}, {"member": "cell 4, O 157 (Ga3)", "r²SCAN, whole hole": 533.22, "r²SCAN, half a hole": 533.32, "LAK, whole hole": 533.15}, {"member": "cell 4, O 78 (Ga2Zn)", "r²SCAN, whole hole": 532.64, "r²SCAN, half a hole": 532.72, "LAK, whole hole": 532.61}, {"member": "cell 5, O 102 (Ga2Zn)", "r²SCAN, whole hole": 533.06, "r²SCAN, half a hole": 533.17, "LAK, whole hole": 532.99}, {"member": "cell 5, O 116 (GaZn2)", "r²SCAN, whole hole": 532.08, "r²SCAN, half a hole": 532.05, "LAK, whole hole": 532.0}, {"member": "cell 5, O 144 (InGaZn)", "r²SCAN, whole hole": 532.02, "r²SCAN, half a hole": 531.93, "LAK, whole hole": 531.93}, {"member": "cell 5, O 152 (InZn3)", "r²SCAN, whole hole": 531.73, "r²SCAN, half a hole": 531.54, "LAK, whole hole": 531.62}, {"member": "cell 5, O 157 (GaZn3)", "r²SCAN, whole hole": 531.92, "r²SCAN, half a hole": 531.77, "LAK, whole hole": 531.76}, {"member": "cell 5, O 162 (Ga2Zn)", "r²SCAN, whole hole": 532.37, "r²SCAN, half a hole": 532.49, "LAK, whole hole": 532.27}, {"member": "cell 5, O 91 (Ga3Zn)", "r²SCAN, whole hole": 532.91, "r²SCAN, half a hole": 532.98, "LAK, whole hole": 532.82}, {"member": "cell 5, O 95 (Ga2Zn)", "r²SCAN, whole hole": 532.61, "r²SCAN, half a hole": 532.7, "LAK, whole hole": 532.53}, {"member": "cell 6, O 122 (Ga2Zn2)", "r²SCAN, whole hole": 532.9, "r²SCAN, half a hole": 532.93, "LAK, whole hole": 532.84}, {"member": "cell 6, O 124 (Ga2Zn)", "r²SCAN, whole hole": 532.39, "r²SCAN, half a hole": 532.48, "LAK, whole hole": 532.29}, {"member": "cell 6, O 126 (Ga3)", "r²SCAN, whole hole": 532.92, "r²SCAN, half a hole": 533.18, "LAK, whole hole": 532.86}, {"member": "cell 6, O 146 (InGaZn)", "r²SCAN, whole hole": 531.84, "r²SCAN, half a hole": 531.72, "LAK, whole hole": 531.79}, {"member": "cell 6, O 151 (InGa2)", "r²SCAN, whole hole": 532.38, "r²SCAN, half a hole": 532.33, "LAK, whole hole": 532.31}, {"member": "cell 6, O 158 (Ga2Zn)", "r²SCAN, whole hole": 532.79, "r²SCAN, half a hole": 533.01, "LAK, whole hole": 532.77}, {"member": "cell 6, O 81 (GaZn2)", "r²SCAN, whole hole": 532.38, "r²SCAN, half a hole": 532.44, "LAK, whole hole": 532.35}, {"member": "cell 6, O 91 (In3Zn)", "r²SCAN, whole hole": 532.11, "r²SCAN, half a hole": 531.97, "LAK, whole hole": 532.06}, {"member": "cell 7, O 100 (InGa2)", "r²SCAN, whole hole": 532.55, "r²SCAN, half a hole": 532.62, "LAK, whole hole": 532.46}, {"member": "cell 7, O 102 (Zn4)", "r²SCAN, whole hole": 532.23, "r²SCAN, half a hole": 532.29, "LAK, whole hole": 532.08}, {"member": "cell 7, O 107 (InGa2)", "r²SCAN, whole hole": 532.56, "r²SCAN, half a hole": 532.54, "LAK, whole hole": 532.49}, {"member": "cell 7, O 119 (InGa2Zn)", "r²SCAN, whole hole": 532.61, "r²SCAN, half a hole": 532.48, "LAK, whole hole": 532.53}, {"member": "cell 7, O 152 (Ga3Zn)", "r²SCAN, whole hole": 532.83, "r²SCAN, half a hole": 532.85, "LAK, whole hole": 532.72}, {"member": "cell 7, O 164 (InGa2)", "r²SCAN, whole hole": 532.41, "r²SCAN, half a hole": 532.4, "LAK, whole hole": 532.36}, {"member": "cell 7, O 72 (Ga2Zn)", "r²SCAN, whole hole": 532.89, "r²SCAN, half a hole": 532.96, "LAK, whole hole": 532.8}, {"member": "cell 7, O 98 (InGa2)", "r²SCAN, whole hole": 532.46, "r²SCAN, half a hole": 532.31, "LAK, whole hole": 532.39}, {"member": "cell 8, O 108 (GaZn3)", "r²SCAN, whole hole": 532.64, "r²SCAN, half a hole": 532.51, "LAK, whole hole": 532.56}, {"member": "cell 8, O 119 (GaZn2)", "r²SCAN, whole hole": 532.14, "r²SCAN, half a hole": 532.26, "LAK, whole hole": 532.04}, {"member": "cell 8, O 134 (Ga2Zn)", "r²SCAN, whole hole": 533.02, "r²SCAN, half a hole": 533.12, "LAK, whole hole": 532.96}, {"member": "cell 8, O 151 (Ga2Zn)", "r²SCAN, whole hole": 532.95, "r²SCAN, half a hole": 533.22, "LAK, whole hole": 532.83}, {"member": "cell 8, O 153 (InGaZn2)", "r²SCAN, whole hole": 532.75, "r²SCAN, half a hole": 532.76, "LAK, whole hole": 532.71}, {"member": "cell 8, O 154 (In2Ga)", "r²SCAN, whole hole": 531.97, "r²SCAN, half a hole": 531.97, "LAK, whole hole": 531.91}, {"member": "cell 8, O 158 (Ga2Zn)", "r²SCAN, whole hole": 532.61, "r²SCAN, half a hole": 532.8, "LAK, whole hole": 532.51}, {"member": "cell 8, O 99 (InZn3)", "r²SCAN, whole hole": 532.13, "r²SCAN, half a hole": 532.02, "LAK, whole hole": 532.03}], "agreement": {"margin": 0.1, "all methods": {"on_each_member's_sign": {"agree": 64, "disagree": 0}, "on_each_pair's_order": {"agree": 1641, "disagree": 12, "too_close_to_tell": 363}}, "r²SCAN, half a hole against r²SCAN, whole hole": {"on_each_member's_sign": {"agree": 64, "disagree": 0}, "on_each_pair's_order": {"agree": 1668, "disagree": 5, "too_close_to_tell": 343}, "mean_difference": 0.0162, "mean_absolute_difference_as_percent_of_the_mean_size": 0.0, "mean_absolute_difference_in_changes_between_members_as_percent_of_their_mean_size": 26.8}, "LAK, whole hole against r²SCAN, whole hole": {"on_each_member's_sign": {"agree": 64, "disagree": 0}, "on_each_pair's_order": {"agree": 1723, "disagree": 0, "too_close_to_tell": 293}, "mean_difference": -0.0678, "mean_absolute_difference_as_percent_of_the_mean_size": 0.0, "mean_absolute_difference_in_changes_between_members_as_percent_of_their_mean_size": 8.4}}}, {"quantity": "the mean energy of an O drawn at random, in eV", "methods_and_checks": ["Plane-wave PAW DFT in VASP 6.6.1, with the potentials In_d, Ga_d_GW, Zn, O and H, at 450 eV, in a periodic amorphous cell of about 72 metal atoms, made self-consistent at the one k-point (¼, ¼, ¼). Each run begins with a rough one in PBEsol, which in a charged cell gives a BRMIX warning, as it starts from neutral atoms. Every run is a single point at a structure that r²SCAN relaxed in our DFT code, in a cell that a learned potential had quenched. The O K edge is the absorption of X-rays by one O's 1s electron, in the dipole approximation, as the mean of three polarisations. The cell is made self-consistent, without spin, with a whole 1s electron or half of one taken from that O and from the cell, in the meta-GGA r²SCAN or LAK. With that density held, the empty levels are found at four special k-points. A line's energy is its level, plus the cost in total energy of the whole hole in the same functional, plus one constant for each method, which puts crystalline ZnO's highest peak at 537.6 eV, the median of seven published spectra, which span 1.1 eV. Lines are Gaussians, 1 eV wide at half height, and there are no vibrations or excitations of a second electron. Everything is for 528 to 548 eV. The edge is where the cross-section first reaches 0.25 Mb, the mean energy is weighted by it, and a peak is a maximum that stands out by 3% of the highest. An initial-state shift is the depth of r²SCAN's 1s level with no hole, less the mean in the perfect cell. The O were drawn at random. In, Ga and Zn count as bonded to O within 2.65, 2.35 and 2.5 Å, and to H within 2.45, 2.2 and 2.25, and H to O within 1.3. At three sites in r²SCAN with a whole hole, a 3×3×3 mesh in place of the four k-points changed the cross-section by 1% on average, and moved the edge and peaks by at most 0.1 eV, though a faint peak can come or go. No larger cell was tried, and no second code has repeated a spectrum. Six measured peaks of crystalline β-Ga₂O₃, In₂O₃ and Mg(OH)₂ were compared with our nearest ones. On the scale that we had fixed beforehand, from the highest peaks of ZnO and MgO, r²SCAN's with a whole hole were 1.0 eV off on average, or 30% of the peaks' spacing, which misses our bar of 15%. That matched different peaks of MgO, so after seeing the spectra we set the scale here on ZnO alone. On it the miss is 0.5 eV (15%) with a whole hole in either functional, which is no fresh test. Half a hole does as well on the oxides, but gives no separate first peak in the hydroxide. The heights weren't checked, and we found no measured spectrum of a film like these or of a defect."], "members": [{"member": "cell 1, O 102 (Ga3)", "r²SCAN, whole hole": 539.21, "r²SCAN, half a hole": 539.68, "LAK, whole hole": 539.2}, {"member": "cell 1, O 118 (Ga2Zn)", "r²SCAN, whole hole": 538.89, "r²SCAN, half a hole": 539.29, "LAK, whole hole": 538.85}, {"member": "cell 1, O 122 (GaZn3)", "r²SCAN, whole hole": 539.36, "r²SCAN, half a hole": 539.71, "LAK, whole hole": 539.31}, {"member": "cell 1, O 163 (Ga2Zn)", "r²SCAN, whole hole": 538.5, "r²SCAN, half a hole": 538.9, "LAK, whole hole": 538.47}, {"member": "cell 1, O 166 (In2Ga)", "r²SCAN, whole hole": 538.25, "r²SCAN, half a hole": 538.43, "LAK, whole hole": 538.23}, {"member": "cell 1, O 82 (Ga2Zn)", "r²SCAN, whole hole": 538.69, "r²SCAN, half a hole": 538.97, "LAK, whole hole": 538.66}, {"member": "cell 1, O 96 (In3Ga)", "r²SCAN, whole hole": 538.39, "r²SCAN, half a hole": 538.55, "LAK, whole hole": 538.39}, {"member": "cell 1, O 97 (InGaZn)", "r²SCAN, whole hole": 538.74, "r²SCAN, half a hole": 538.93, "LAK, whole hole": 538.71}, {"member": "cell 2, O 108 (Ga2Zn)", "r²SCAN, whole hole": 538.73, "r²SCAN, half a hole": 539.17, "LAK, whole hole": 538.69}, {"member": "cell 2, O 119 (Ga3)", "r²SCAN, whole hole": 538.46, "r²SCAN, half a hole": 538.88, "LAK, whole hole": 538.43}, {"member": "cell 2, O 121 (InGaZn)", "r²SCAN, whole hole": 538.73, "r²SCAN, half a hole": 539.11, "LAK, whole hole": 538.71}, {"member": "cell 2, O 129 (In2GaZn)", "r²SCAN, whole hole": 538.43, "r²SCAN, half a hole": 538.75, "LAK, whole hole": 538.4}, {"member": "cell 2, O 153 (In2Zn2)", "r²SCAN, whole hole": 538.81, "r²SCAN, half a hole": 539.07, "LAK, whole hole": 538.78}, {"member": "cell 2, O 164 (In2GaZn)", "r²SCAN, whole hole": 538.74, "r²SCAN, half a hole": 539.06, "LAK, whole hole": 538.72}, {"member": "cell 2, O 76 (Ga2Zn)", "r²SCAN, whole hole": 538.38, "r²SCAN, half a hole": 538.85, "LAK, whole hole": 538.29}, {"member": "cell 2, O 77 (Ga3)", "r²SCAN, whole hole": 538.55, "r²SCAN, half a hole": 538.95, "LAK, whole hole": 538.53}, {"member": "cell 3, O 109 (Ga2Zn)", "r²SCAN, whole hole": 539.01, "r²SCAN, half a hole": 539.45, "LAK, whole hole": 538.91}, {"member": "cell 3, O 110 (In2Ga)", "r²SCAN, whole hole": 538.39, "r²SCAN, half a hole": 538.63, "LAK, whole hole": 538.39}, {"member": "cell 3, O 112 (InGaZn2)", "r²SCAN, whole hole": 538.75, "r²SCAN, half a hole": 539.11, "LAK, whole hole": 538.7}, {"member": "cell 3, O 126 (InZn3)", "r²SCAN, whole hole": 538.66, "r²SCAN, half a hole": 538.91, "LAK, whole hole": 538.62}, {"member": "cell 3, O 136 (Ga2Zn2)", "r²SCAN, whole hole": 538.38, "r²SCAN, half a hole": 538.81, "LAK, whole hole": 538.35}, {"member": "cell 3, O 138 (Ga2)", "r²SCAN, whole hole": 538.25, "r²SCAN, half a hole": 538.62, "LAK, whole hole": 538.24}, {"member": "cell 3, O 161 (InGa2)", "r²SCAN, whole hole": 538.75, "r²SCAN, half a hole": 538.94, "LAK, whole hole": 538.69}, {"member": "cell 3, O 81 (InGa2)", "r²SCAN, whole hole": 538.51, "r²SCAN, half a hole": 538.88, "LAK, whole hole": 538.51}, {"member": "cell 4, O 103 (Ga2Zn)", "r²SCAN, whole hole": 538.92, "r²SCAN, half a hole": 539.36, "LAK, whole hole": 538.85}, {"member": "cell 4, O 108 (Ga3)", "r²SCAN, whole hole": 538.85, "r²SCAN, half a hole": 539.31, "LAK, whole hole": 538.86}, {"member": "cell 4, O 109 (GaZn2)", "r²SCAN, whole hole": 538.65, "r²SCAN, half a hole": 538.99, "LAK, whole hole": 538.62}, {"member": "cell 4, O 120 (In2Ga)", "r²SCAN, whole hole": 538.2, "r²SCAN, half a hole": 538.45, "LAK, whole hole": 538.17}, {"member": "cell 4, O 133 (Ga3)", "r²SCAN, whole hole": 538.76, "r²SCAN, half a hole": 539.36, "LAK, whole hole": 538.71}, {"member": "cell 4, O 134 (InGaZn)", "r²SCAN, whole hole": 538.83, "r²SCAN, half a hole": 539.17, "LAK, whole hole": 538.83}, {"member": "cell 4, O 157 (Ga3)", "r²SCAN, whole hole": 538.82, "r²SCAN, half a hole": 539.42, "LAK, whole hole": 538.79}, {"member": "cell 4, O 78 (Ga2Zn)", "r²SCAN, whole hole": 538.62, "r²SCAN, half a hole": 539.09, "LAK, whole hole": 538.62}, {"member": "cell 5, O 102 (Ga2Zn)", "r²SCAN, whole hole": 538.82, "r²SCAN, half a hole": 539.27, "LAK, whole hole": 538.77}, {"member": "cell 5, O 116 (GaZn2)", "r²SCAN, whole hole": 538.71, "r²SCAN, half a hole": 539.04, "LAK, whole hole": 538.67}, {"member": "cell 5, O 144 (InGaZn)", "r²SCAN, whole hole": 538.4, "r²SCAN, half a hole": 538.73, "LAK, whole hole": 538.32}, {"member": "cell 5, O 152 (InZn3)", "r²SCAN, whole hole": 538.41, "r²SCAN, half a hole": 538.65, "LAK, whole hole": 538.34}, {"member": "cell 5, O 157 (GaZn3)", "r²SCAN, whole hole": 538.81, "r²SCAN, half a hole": 539.05, "LAK, whole hole": 538.72}, {"member": "cell 5, O 162 (Ga2Zn)", "r²SCAN, whole hole": 538.85, "r²SCAN, half a hole": 539.27, "LAK, whole hole": 538.83}, {"member": "cell 5, O 91 (Ga3Zn)", "r²SCAN, whole hole": 538.41, "r²SCAN, half a hole": 538.84, "LAK, whole hole": 538.4}, {"member": "cell 5, O 95 (Ga2Zn)", "r²SCAN, whole hole": 538.79, "r²SCAN, half a hole": 539.15, "LAK, whole hole": 538.74}, {"member": "cell 6, O 122 (Ga2Zn2)", "r²SCAN, whole hole": 538.78, "r²SCAN, half a hole": 539.14, "LAK, whole hole": 538.74}, {"member": "cell 6, O 124 (Ga2Zn)", "r²SCAN, whole hole": 539.18, "r²SCAN, half a hole": 539.52, "LAK, whole hole": 539.15}, {"member": "cell 6, O 126 (Ga3)", "r²SCAN, whole hole": 538.83, "r²SCAN, half a hole": 539.3, "LAK, whole hole": 538.79}, {"member": "cell 6, O 146 (InGaZn)", "r²SCAN, whole hole": 538.48, "r²SCAN, half a hole": 538.74, "LAK, whole hole": 538.45}, {"member": "cell 6, O 151 (InGa2)", "r²SCAN, whole hole": 538.88, "r²SCAN, half a hole": 539.26, "LAK, whole hole": 538.84}, {"member": "cell 6, O 158 (Ga2Zn)", "r²SCAN, whole hole": 538.48, "r²SCAN, half a hole": 538.96, "LAK, whole hole": 538.44}, {"member": "cell 6, O 81 (GaZn2)", "r²SCAN, whole hole": 538.76, "r²SCAN, half a hole": 539.08, "LAK, whole hole": 538.7}, {"member": "cell 6, O 91 (In3Zn)", "r²SCAN, whole hole": 538.63, "r²SCAN, half a hole": 538.95, "LAK, whole hole": 538.61}, {"member": "cell 7, O 100 (InGa2)", "r²SCAN, whole hole": 538.82, "r²SCAN, half a hole": 539.23, "LAK, whole hole": 538.78}, {"member": "cell 7, O 102 (Zn4)", "r²SCAN, whole hole": 538.6, "r²SCAN, half a hole": 538.97, "LAK, whole hole": 538.55}, {"member": "cell 7, O 107 (InGa2)", "r²SCAN, whole hole": 538.77, "r²SCAN, half a hole": 539.19, "LAK, whole hole": 538.72}, {"member": "cell 7, O 119 (InGa2Zn)", "r²SCAN, whole hole": 538.97, "r²SCAN, half a hole": 539.34, "LAK, whole hole": 538.96}, {"member": "cell 7, O 152 (Ga3Zn)", "r²SCAN, whole hole": 539.0, "r²SCAN, half a hole": 539.44, "LAK, whole hole": 539.0}, {"member": "cell 7, O 164 (InGa2)", "r²SCAN, whole hole": 538.67, "r²SCAN, half a hole": 539.08, "LAK, whole hole": 538.65}, {"member": "cell 7, O 72 (Ga2Zn)", "r²SCAN, whole hole": 538.72, "r²SCAN, half a hole": 539.23, "LAK, whole hole": 538.67}, {"member": "cell 7, O 98 (InGa2)", "r²SCAN, whole hole": 538.48, "r²SCAN, half a hole": 538.93, "LAK, whole hole": 538.46}, {"member": "cell 8, O 108 (GaZn3)", "r²SCAN, whole hole": 538.86, "r²SCAN, half a hole": 539.33, "LAK, whole hole": 538.82}, {"member": "cell 8, O 119 (GaZn2)", "r²SCAN, whole hole": 538.46, "r²SCAN, half a hole": 538.86, "LAK, whole hole": 538.37}, {"member": "cell 8, O 134 (Ga2Zn)", "r²SCAN, whole hole": 538.65, "r²SCAN, half a hole": 539.2, "LAK, whole hole": 538.6}, {"member": "cell 8, O 151 (Ga2Zn)", "r²SCAN, whole hole": 538.7, "r²SCAN, half a hole": 539.15, "LAK, whole hole": 538.63}, {"member": "cell 8, O 153 (InGaZn2)", "r²SCAN, whole hole": 538.45, "r²SCAN, half a hole": 538.79, "LAK, whole hole": 538.4}, {"member": "cell 8, O 154 (In2Ga)", "r²SCAN, whole hole": 538.81, "r²SCAN, half a hole": 539.19, "LAK, whole hole": 538.76}, {"member": "cell 8, O 158 (Ga2Zn)", "r²SCAN, whole hole": 538.88, "r²SCAN, half a hole": 539.31, "LAK, whole hole": 538.83}, {"member": "cell 8, O 99 (InZn3)", "r²SCAN, whole hole": 538.37, "r²SCAN, half a hole": 538.64, "LAK, whole hole": 538.34}], "agreement": {"margin": 0.1, "all methods": {"on_each_member's_sign": {"agree": 64, "disagree": 0}, "on_each_pair's_order": {"agree": 1284, "disagree": 10, "too_close_to_tell": 722}}, "r²SCAN, half a hole against r²SCAN, whole hole": {"on_each_member's_sign": {"agree": 64, "disagree": 0}, "on_each_pair's_order": {"agree": 1314, "disagree": 5, "too_close_to_tell": 697}, "mean_difference": 0.375, "mean_absolute_difference_as_percent_of_the_mean_size": 0.1, "mean_absolute_difference_in_changes_between_members_as_percent_of_their_mean_size": 40.9}, "LAK, whole hole against r²SCAN, whole hole": {"on_each_member's_sign": {"agree": 64, "disagree": 0}, "on_each_pair's_order": {"agree": 1405, "disagree": 0, "too_close_to_tell": 611}, "mean_difference": -0.0369, "mean_absolute_difference_as_percent_of_the_mean_size": 0.0, "mean_absolute_difference_in_changes_between_members_as_percent_of_their_mean_size": 10.2}}}]}